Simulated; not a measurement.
{"formula": "Cu12Sb4S13", "space_group": "I-43m", "property": "relaxed structure and ground state", "method": {"name": "rev-vdW-DF2", "program": "VASP 6.6.1", "in_general": "The crystal is relaxed with density functional theory in VASP, a plane-wave PAW code, using rev-vdW-DF2, a nonlocal van der Waals functional, with spin. DFT starts from a learned potential's guess (PET-MAD or PET-OMat) where that lies near the starting structure, and from the starting structure too where the guess goes far. A few collinear magnetic orders are tried wherever a moment survives, and the relaxation keeps the starting symmetry unless such an order lowers it. All this is at 0 K, for perfectly ordered crystals, without zero-point energy, spin–orbit coupling or a Hubbard U. VASP gives the energies, forces and stresses, and our own optimiser moves the atoms and the cell, with the stress corrected for the finite cutoff."}, "values": {"volume_Å3_per_atom": 18.97, "density_g_per_cm3": 5.03, "formation_energy_eV_per_atom": -0.268, "band_gap_eV": 0.0, "magnetic_order": "none"}, "structure": {"cell": {"a": 10.323}, "sites": [["Cu", "12d", 0.25, 0.5, 0], ["Cu", "12e", 0.2222, 0, 0], ["Sb", "8c", 0.226, 0.226, 0.226], ["S", "2a", 0, 0, 0], ["S", "24g", 0.1164, 0.1164, 0.6347]], "relaxed_in": "rev-vdW-DF2", "starting_structure": "a measured one from the Crystallography Open Database", "before_relaxation": {"space_group": "I-43m", "cell": {"a": 10.329}, "sites": [["Cu", "12d", 0.25, 0.5, 0], ["Cu", "12e", 0.2178, 0, 0], ["Sb", "8c", 0.2313, 0.2313, 0.2313], ["S", "2a", 0, 0, 0], ["S", "24g", 0.116, 0.116, 0.6369]]}}, "measured": ["Measured at 295 K: a = 10.329 Å (Pfitzner et al., Acta Crystallographica B, 1997; COD 2101864). The relaxed volume is 0.2% smaller. In the measured cell, the relaxed fractional coordinates put every atom within 0.10 Å of its measured place."], "notes_on_the_results": {"notes": ["Relaxed Cu₁₂Sb₄S₁₃: space group I-43m, 29 atoms in the primitive cell, 18.97 Å³ per atom, 5.03 g/cm³", "Neighbours: Cu1 has 4 S at 2.30 Å [CuS₄ tetrahedron]. Cu2 has 3 S (2 at 2.25 and 1 at 2.29 Å) [distorted CuS₃ trigonal plane]. Sb has 3 S at 2.49 Å [SbS₃ trigonal pyramid]. S1 has 6 Cu at 2.29 Å. S2 has 3 Cu (1 at 2.25 and 2 at 2.30 Å) and 1 Sb at 2.49 Å. The shortest Cu–Cu distance is 3.24 Å and Cu–Sb 3.30 Å.", "Formation energy: −0.268 eV per atom, from fcc Cu (space group Fm-3m), rhombohedral Sb (space group R-3m) and orthorhombic S₈ (space group Fddd).", "Magnetism: no moments. No lower state came from starting with parallel spins.", "Band gap (rev-vdW-DF2): none, so it is a metal. Its Fermi level lies about 0.1 eV below a gap of about 1.0 eV, with 2 holes between them for every 29 atoms. The density of states at the Fermi level, averaged over about 0.1 eV, is 0.86 per eV per atom."]}, "run_times": {"this_calculation": ["VASP, rev-vdW-DF2 single point, 4 runs (29 atoms): from 91 s (2×2×2 k-mesh, spin-polarised, light settings) to 3.0 min (5×5×5 k-mesh) on 32 vCPUs, summing to 9.1 min.", "The learned potential PET-OMat, finite-difference Hessian to precondition DFT's relaxation (29 atoms): 7 s on 4 vCPUs (Intel Xeon).", "VASP, rev-vdW-DF2 relaxation (29 atoms, 32 k-points, 3 steps): 6.5 min on 32 vCPUs (AMD EPYC).", "VASP, rev-vdW-DF2 single point with band energies (29 atoms, 5×5×5 k-mesh, bands at 19 k-points): 5.4 min on 32 vCPUs (Intel Xeon).", "Together these used 11 vCPU-hours."]}}